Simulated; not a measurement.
{"formula": "SrGa2O4", "space_group": "P2_1/c", "property": "point defect", "of": {"defect": "Cl on O's site", "site": ["O", "4e", 0.1524, 0.2439, 0.076]}, "method": {"name": "r²SCAN supercell at one k-point, searched from several starting structures in PBEsol, relaxed in VASP, given its energies by single points in our DFT code, corrected for its size, and set against HSE06's band edges", "program": "VASP 6.6.1 for the supercells' structures, with our DFT code for their energies, our DFT code for the band edges and the permittivity, and pydefect 0.10.1 for the correction", "known_error": "Twenty donors' levels were 0.15 eV from measured ones on average, but the seven deeper than 0.1 eV were 0.4 off and the worst 1.4; formation energies were 0.5 eV off for Schottky and Frenkel pairs, nearly all in halides, and a like calculation of neutral oxygen vacancies was 0.8 eV off. All those tests but the oxygen vacancies' had VASP's energies for the supercells, and not our DFT code's. The cells weren't relaxed again in our DFT code, which would usually change the energies only slightly."}, "notes": ["The remaining notes are on the crystal's structure and ground state.", "The gap in r²SCAN is typically 20 to 30% too narrow, by our tests."], "caution": "Some of these results are doubtful; see the notes after them.", "values": {"host_band_gap_eV": 4.93, "stable_charges": [1, -1], "transition_levels": [{"charges": "+1/-1", "above_valence_band_eV": 4.22, "below_conduction_band_eV": 0.71}], "formation_energy_with_fermi_level_at_valence_band_top_eV": {"+1": -1.78, "-1": 6.67}, "formation_energy_with_fermi_level_in_mid_gap_eV": 0.69, "growth_for_these_energies": {"favours_the_defect": "most", "chemical_potentials_from_elements_at_0_K_eV": {"Cl": -2.59, "O": -3.38}, "in_equilibrium_with": ["solid SrCl₂ from the Materials Project", "solid GaO from our own calculations"]}}, "structure": {"cell": {"a": 8.387, "b": 8.99, "c": 10.687, "beta": 93.98}, "sites": [["Sr", "4e", 0.0041, 0.2119, 0.3692], ["Sr", "4e", 0.4639, 0.7374, 0.151], ["Ga", "4e", 0.1777, 0.0559, 0.1402], ["Ga", "4e", 0.2201, 0.5645, 0.3697], ["Ga", "4e", 0.2945, 0.1078, 0.6206], ["Ga", "4e", 0.3043, 0.5948, 0.8901], ["O", "4e", 0.0212, 0.0114, 0.8203], ["O", "4e", 0.1524, 0.2439, 0.076], ["O", "4e", 0.2173, 0.5647, 0.0419], ["O", "4e", 0.2261, 0.7495, 0.2926], ["O", "4e", 0.2594, 0.5859, 0.5395], ["O", "4e", 0.2829, 0.0792, 0.2983], ["O", "4e", 0.3516, 0.0585, 0.7859], ["O", "4e", 0.4903, 0.161, 0.5669]], "relaxed_in": "r²SCAN", "starting_structure": "a calculated one from the Materials Project"}, "ground_state": {"method": "r²SCAN", "program": "our DFT code", "energy_above_hull_meV_per_atom": 0, "magnetic_order": "none"}, "notes_on_the_results": {"notes": ["Charges from +1 to −1 were calculated, in a supercell of 112 atoms whose images lie 12.3 Å apart. There, at one mean-value k-point, away from Γ, VASP relaxed twelve defect structures with PBEsol, and then, with r²SCAN, the best at each charge that the defect held. A relaxation stops, often at its first step in the second functional, once it is predicted to gain under 4 meV more in the first or 8 meV in the second, and that gain is counted. One that runs out of steps may have up to 50 meV left. The size correction (after Kumagai and Oba) uses a static permittivity of 8.4 to 11.0 by axis. Of three sites it is on the one that is lowest at a charge of +1, by 0.02 and 0.09 eV in PBEsol. Its other charges were started only there, and on another site its levels may differ. Of the eight sites that O has, only three were calculated.", "Aligned by the mean electrostatic potential, HSE06's valence-band top lies 0.77 eV below r²SCAN's, and its conduction-band bottom 0.33 eV above r²SCAN's, whose gap is 3.83 eV with the supercell's settings. Unless it is said below, a deep level stays put while those edges move, so its depth changes by that edge's shift.", "The formation energies and levels are from single points in our DFT code with r²SCAN, at the same k-point, on the structures that VASP relaxed: the perfect cell's and the defect's at charges of +1, 0 and −1, and also as the trapped electron distorts it. The elements' energies are our DFT code's too, as the chemical potentials are. The structures, the spins, the orbitals that decide which states count and the relaxation that follows a capture are VASP's. So are r²SCAN's own gap and band edges above.", "The level (+1/−1) takes more than one electron at once (negative U), and there the charge 0 lies 0.39 eV higher with its electron self-trapped (and its self-interaction taken out).", "At a charge of +1, it has 2 Ga at 2.26 to 2.54 Å and 1 Sr at 2.85 Å, where O had 2 Ga at 1.83 Å and 1 Sr at 2.49 Å, and lies 0.3 Å off the site, and one Ga atom has moved 0.8 Å away from the defect's site. At a charge of −1, it has 3 Ga at 2.59 to 3.11 Å, 6 O at 2.82 to 3.14 Å and 3 Sr at 2.95 to 2.98 Å, where O had 2 Ga at 1.83 Å, 1 Sr at 2.49 Å and 2 O at 2.97 Å, and lies 1.9 Å off the site, and one O atom has moved 0.8 Å away from the defect's site.", "The following capture's numbers are only for information, and aren't settled, since one of its two states is never stable. At a charge of 0 the defect can capture a hole from the valence-band top, which frees 4.62 eV. The atoms then move, by 6.2 amu^½ Å in mass-weighted distance, and give 1.89 eV to phonons, so the emission peaks at 2.72 eV. Of that relaxation, 0.36 eV is the correction for the cell's size, mostly for the ions' polarisation beyond it. The motion and its forces are only those within the cell. By the forces that set off that motion, the phonons' mean energy is 44 meV, and so the Huang–Rhys factor is 43. That makes the band 0.68 eV wide at half its height in the cold, and 0.82 eV at 300 K. The two states' parabolas cross 0.98 eV up, which is the classical barrier to capture without light. Any error in HSE06's gap passes into these energies. This capture is at the level (+1/0), 4.62 eV above the valence-band top and 0.32 eV below the conduction-band bottom. That isn't among the levels above, since the state at a charge of 0 misses being stable by 0.39 eV where it comes nearest. In that state the electron traps itself. 44% of its orbital is on one Ga, with 26% in all on two O and 12% on one Cl nearby. The Ga's 3 bonds to O, of 1.82 Å, lengthen by between 0.06 and 0.12 Å, and its bond to Cl, of 2.26 Å, lengthens by 0.33 Å. The Ga moves 0.29 Å relative to those neighbours.", "At a charge of −1 the extra electrons spread widely from each of the search's usual starting structures that settled in PBEsol, whose conduction band lies too low. So three distorted starting structures were relaxed again at a k-point where that band lies 0.52 eV higher. The lowest structure that kept those electrons localised was relaxed in r²SCAN at the usual k-point, and kept them there too.", "With the Fermi level at the valence-band top, the formation energy is 2.84 eV at a charge of 0. By these runs that charge is never stable.", "Cl₂ and O₂ are taken as no richer than at 1000 K and 1 bar, and all else is at 0 K. With the Fermi level less than 1.78 eV above the valence-band top its energy is below zero, so it would form until it had pushed the Fermi level back. The supercell's shape and volume were held, and the strain around this Cl reaches its images, so the formation energies may be too high or too low.", "Only the nearest neighbours are listed, so longer bonds may be left out. HSE06 often makes so wide a gap too narrow, by a few tenths of an eV or, in the widest, by over 2 eV, so levels may lie further from one edge or both than is given, and one just inside the true gap may be missed. The edges' error also passes into the formation energies of charged states, and of those with a shallow or localised carrier."]}, "run_times": {"this_property": ["Our DFT code, r²SCAN single point (56 atoms, 12 k-points): 14 s on 16 vCPUs (AMD EPYC).", "Our DFT code, r²SCAN single point, 5 runs (112 atoms, 1 k-point): from 1.7 min (spin-polarised) to 2.6 min (charged cell) on 4 vCPUs (Intel Xeon), summing to 10 min.", "Our DFT code, HSE06 single point (56 atoms, 8 k-points): 3.0 min on 32 vCPUs (AMD EPYC).", "Our DFT code, r²SCAN single point with band energies (56 atoms, 30 k-points, bands at 4 k-points): 21 s on 16 vCPUs (AMD EPYC).", "Our DFT code, r²SCAN single point with band energies (56 atoms, 30 k-points, bands at 12 k-points): 5.6 min on 4 vCPUs (Intel Xeon).", "Our DFT code, r²SCAN DFPT Γ-point phonons, permittivity and Born charges with their ground state (56 atoms, 12 k-points, further k-points of its own for the field's response): 7.0 min on 16 vCPUs (AMD EPYC).", "pydefect, finite-size charge corrections, 16 runs: 2 to 5 s each on 4 vCPUs, summing to 47 s.", "Its runs, timed or not, include those on the perfect crystal, and any on an element, but not those behind its hull of competing phases."]}}